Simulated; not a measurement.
{"formula": "Ti3Rh5", "space_group": "Cmmm", "property": "Bader charges", "method": {"name": "r²SCAN, with Bader's analysis of the density", "program": "our DFT code", "known_error": "In our tests on over 100 crystals, our DFT code's and VASP's mean charges of an element differed by 0.01 e in the median, and by about 0.3 e at most, in perchlorates, where our DFT code's match a calculation with all the electrons."}, "notes": ["Sites are numbered by element in the order of the structure's list, and are given only where an element's atoms differ by 0.05 e or more.", "A Bader charge is not an oxidation state: in a salt it's usually smaller, and in an alloy it also counts how the atoms share the space.", "Our own script averages the atoms' charges, and gives any maximum of the density on a bond between two like atoms of a non-metal or metalloid to those atoms.", "Electrons between the atoms, as in an electride, count as an atom's unless the density has a maximum there."], "values": {"mean_charges_e": {"Ti": 1.52, "Rh": -0.91}, "charges_of_unlike_sites_e": {"Rh1": -0.62, "Rh2": -0.94, "Rh3": -1.02}, "mean_basin_volumes_Å3": {"Ti": 9.1, "Rh": 17.5}}, "structure": {"cell": {"a": 7.012, "b": 8.136, "c": 4.027}, "sites": [["Ti", "2a", 0, 0, 0], ["Ti", "4j", 0, 0.2915, 0.5], ["Rh", "2b", 0.5, 0, 0], ["Rh", "4e", 0.25, 0.25, 0], ["Rh", "4h", 0.2136, 0, 0.5]], "relaxed_in": "r²SCAN", "starting_structure": "a calculated one from the Alexandria database"}, "ground_state": {"method": "r²SCAN", "program": "our DFT code", "energy_above_hull_meV_per_atom": 17, "magnetic_order": "none"}, "notes_on_the_results": {"notes": ["The remaining notes are on the crystal's structure and ground state.", "The crystal lies 17 meV per atom above another structure of this formula, a measured one (COD 1523696) in space group Pbam."]}, "run_times": {"this_property": ["Our DFT code, r²SCAN single point with Bader charges (8 atoms, 792 k-points): 34 s on 4 vCPUs (Intel Xeon)."]}}